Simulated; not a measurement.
{"formula": "Ca2CrWO6", "space_group": "P-1", "property": "lattice thermal conductivity", "of": {"temperature_K": 300}, "method": {"name": "harmonic phonons by finite displacements in r²SCAN+U", "program": "Our DFT code for the forces and phonopy 4.13 for the interpolation, with our own scripts for the force constants and sums", "known_error": "In our tests of r²SCAN, 11 of 136 crystals with a measured structure had an imaginary mode, and in 7 crystals whose lowest mode was at 20i to 73i cm⁻¹, VASP's lay within 9 cm⁻¹ of it."}, "notes": ["Wavevectors q are in the reciprocal axes of the conventional cell.", "The values leave out spin–orbit coupling.", "The remaining notes are on the crystal's structure and ground state.", "The gap in r²SCAN+U may be too narrow, but a U on Mo or W can also open a gap in a crystal that is really a metal.", "The magnetic orders were compared without spin–orbit coupling, which is strong on W, and can change which is lowest.", "r²SCAN+U can choose the wrong magnetic order, or give one to a crystal that really has none."], "caution": "The crystal's structure or ground state is in some doubt; see the notes after the results.", "structure": {"cell": {"a": 5.406, "b": 5.42, "c": 5.432, "alpha": 119.19, "beta": 119.31, "gamma": 90.79}, "sites": [["Ca", "2i", 0.2609, 0.7632, 0.5059], ["Cr", "1a", 0, 0, 0], ["W", "1e", 0.5, 0.5, 0], ["O", "2i", 0.158, 0.6608, 0.9164], ["O", "2i", 0.297, 0.202, 0.4967], ["O", "2i", 0.3068, 0.2035, 0.0013]], "relaxed_in": "r²SCAN+U (U = 1 eV on Cr and 3 eV on W)", "starting_structure": "a calculated one from the Materials Project"}, "values": {"conductivity_W_per_m_K": null}, "ground_state": {"method": "r²SCAN+U", "program": "our DFT code", "energy_above_hull_meV_per_atom": 42, "magnetic_order": "antiferromagnetic"}, "notes_on_the_results": {"notes": ["No conductivity was calculated, since the Boltzmann equation needs every phonon to be real.", "There are imaginary modes at 1 of the 8 wavevectors that were calculated. The lowest calculated mode is 120i cm⁻¹ at q = (1/2, 1/2, 0). It has 64% of its kinetic energy on O and 36% on Ca. O moves furthest. So the crystal would distort at 0 K, unless zero-point motion prevents it. Heat can make such a structure stable, which harmonic phonons can't show.", "The remaining notes are on the crystal's structure and ground state.", "The crystal's relaxation moved far from the starting structure.", "The crystal's relaxation began in space group P1 with 10 atoms in the primitive cell, and ended within 0.03 Å of the higher symmetry of space group P-1.", "Another structure of this formula, one from the Materials Project in space group P2_1/c, lies 18 meV per atom below the crystal.", "The lowest calculated mixture of competing phases rests on the fitted energy of W, with which that metal's compounds are usually off by 0.1 eV for each of its atoms, and seldom by over 0.3. Alloys and other metal-rich compounds of W are left out in r²SCAN+U, and one of them might lower the mixture."]}, "run_times": {"this_property": ["Our DFT code, r²SCAN+U single point, 151 runs (spin-polarised): from 23 s (20 atoms, 256 k-points) to 5.2 min (40 atoms, 128 k-points) on 16 vCPUs, summing to 4.6 h.", "Our DFT code, PBEsol+U single point, 4 runs (20 atoms, spin-polarised): from 11 s (24 k-points, light settings) to 34 s (36 k-points) on 4 vCPUs (Intel Xeon), summing to 85 s.", "Our DFT code, PBEsol+U single point (20 atoms, 180 k-points, spin-polarised): 10 s on 16 vCPUs (AMD EPYC).", "Our DFT code, PBEsol+U search for the lowest filling of the orbitals, 2 runs (20 atoms, 12 k-points, spin-polarised, light settings): 12 s to 1.8 min each on 4 vCPUs (Intel Xeon).", "Our DFT code, PBEsol+U relaxation (20 atoms, 36 k-points, spin-polarised, 9 steps): 32 s on 16 vCPUs (Intel Xeon).", "Our DFT code, PBEsol+U single point with band energies, 2 runs (20 atoms, 180 k-points, spin-polarised): 13 s (bands at 47 k-points) and 19 s (bands at 154 k-points) on 16 vCPUs (AMD EPYC).", "Our DFT code, PBEsol+U DFPT permittivity and Born charges with their ground state (20 atoms, 96 k-points, further k-points of its own for the field's response, spin-polarised): 58 s on 16 vCPUs (AMD EPYC).", "phonopy, phonon spectrum and thermal properties from given force constants (10 atoms): 6 s on 4 vCPUs (AMD EPYC).", "phonopy, phonon density of states from given force constants (10 atoms): 3 s on 4 vCPUs (AMD EPYC).", "Together these used 74 vCPU-hours."]}}